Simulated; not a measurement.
{"formula": "Rb3CaF6", "space_group": "P-1", "property": "Bader charges", "method": {"name": "r²SCAN, with Bader's analysis of the density", "program": "our DFT code", "known_error": "In our tests on over 100 crystals, our DFT code's and VASP's mean charges of an element differed by 0.01 e in the median, and by about 0.3 e at most, in perchlorates, where our DFT code's match a calculation with all the electrons."}, "notes": ["Sites are numbered by element in the order of the structure's list, and are given only where an element's atoms differ by 0.05 e or more.", "A Bader charge is not an oxidation state: in a salt it's usually smaller, and in an alloy it also counts how the atoms share the space.", "Our own script averages the atoms' charges, and gives any maximum of the density on a bond between two like atoms of a non-metal or metalloid to those atoms.", "The remaining notes are on the crystal's structure and ground state.", "Where the moments lie on non-metals, the gap in r²SCAN can be far narrower than a hybrid functional's.", "r²SCAN can choose the wrong magnetic order, or give one to a crystal that really has none."], "caution": "The crystal's structure or ground state is in some doubt; see the notes after the results.", "structure": {"cell": {"a": 5.605, "b": 6.646, "c": 6.813, "alpha": 95.77, "beta": 113.6, "gamma": 114.42}, "sites": [["Rb", "1a", 0, 0, 0], ["Rb", "2i", 0.4591, 0.1866, 0.7283], ["Ca", "1g", 0, 0.5, 0.5], ["F", "2i", 0.0595, 0.7848, 0.3389], ["F", "2i", 0.2285, 0.7715, 0.8261], ["F", "2i", 0.501, 0.6025, 0.6179]], "relaxed_in": "r²SCAN", "starting_structure": "a calculated one from the Alexandria database"}, "values": {"mean_charges_e": {"Rb": 0.9, "Ca": 1.67, "F": -0.73}, "charges_of_unlike_sites_e": {"F1": -0.87, "F2": -0.84, "F3": -0.48}, "mean_basin_volumes_Å3": {"Rb": 25.6, "Ca": 11.9, "F": 17.5}}, "ground_state": {"method": "r²SCAN", "program": "our DFT code", "energy_above_hull_meV_per_atom": 70, "magnetic_order": "ferromagnetic", "kind_of_order_is_decided_in_this_method": false}, "notes_on_the_results": {"notes": ["The basins leave out 3% of the cell, where the density is under 0.001 electrons per bohr³.", "The remaining notes are on the crystal's structure and ground state.", "The magnetic order is undecided, since the lowest states are too close to rank with confidence."]}, "run_times": {"this_property": ["Our DFT code, r²SCAN single point with Bader charges (10 atoms, 224 k-points, spin-polarised): 39 s on 16 vCPUs (Intel Xeon)."]}}